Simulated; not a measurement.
{"formula": "BaYSi4N7", "space_group": "P6_3mc", "property": "orbital make-up of the electronic states", "method": {"name": "r²SCAN, with Löwdin's projections of the states", "program": "our DFT code", "known_error": "In our tests on 61 crystals, our DFT code and VASP agreed within 0.05 eV on a centre and 1 point on a share nine times in ten, but another choice of orbitals often changes a share by 10 to 60% of itself, and typically moves a centre by 0.1 eV, or by 0.3 for an early metal's d and 0.7 for a metal's p."}, "notes": ["Our DFT code projects the states on free atoms' orbitals, made orthogonal by Löwdin's method, and our own script averages over energy, so counts and shares are approximate.", "A shell's centre is the mean energy of the middle 80% of its filled states, over all its element's atoms, and its marks are the means around their 10% and 90% points. Its count includes its share of the bonds, so a formally empty shell has one too.", "What a shell has below the lowest energy that is counted, as in the 2s bands of N, O and F, is left out, so its count can be short.", "Energies are from the valence-band top, and states are counted down to −12 eV, or −17 for Ba 5p. A shell may have gaps between its marks, so its centre is a mean and needn't be a level. Weight in a distant band can pull a mark far out, and the centre too.", "The shares of the highest filled and the lowest empty state are means over any states that are degenerate with them. Those within 0.3 eV can differ, since a flatter band nearby can outweigh that state.", "The empty d shell of Ba is projected on for the shares, and not for the counts.", "The d shells of Ba and Y are wide enough to take in part of the neighbours' states, so their weight in the filled states can be too high.", "These states are calculated without spin–orbit coupling, which would split Ba 5p.", "The remaining notes are on the crystal's structure and ground state.", "The gap in r²SCAN is typically 20 to 30% too narrow, by our tests."], "caution": "Some of these results are doubtful; see the notes after them.", "structure": {"cell": {"a": 6.058, "c": 9.87}, "sites": [["Ba", "2b", "1/3", "2/3", 0], ["Y", "2b", "1/3", "2/3", 0.3733], ["Si", "2a", 0, 0, 0.4516], ["Si", "6c", 0.1742, 0.8258, 0.6832], ["N", "2a", 0, 0, 0.2605], ["N", "6c", 0.1524, 0.8476, 0.5113], ["N", "6c", 0.4874, 0.5126, 0.7355]], "relaxed_in": "r²SCAN", "starting_structure": "a calculated one from the Materials Project"}, "values": {"filled_shells": {"Ba 5p": {"electrons_per_atom": 5.9, "centre_eV": -11.38, "lower_mark_eV": -11.6, "upper_mark_eV": -10.1}, "Y 4d": {"electrons_per_atom": 1.3, "centre_eV": -3.02, "lower_mark_eV": -6.7, "upper_mark_eV": -1.0}, "Si 3p": {"electrons_per_atom": 1.1, "centre_eV": -4.85, "lower_mark_eV": -7.5, "upper_mark_eV": -2.6}, "N 2p": {"electrons_per_atom": 4.5, "centre_eV": -3.16, "lower_mark_eV": -6.9, "upper_mark_eV": -0.9}}, "shares_within_0.3_eV_of_the_valence_band_top_percent": {"N 2p": 91, "Ba 5d": 3, "Y 4d": 2, "Si 3p": 1, "the rest": 3}, "shares_within_0.3_eV_of_the_conduction_band_bottom_percent": {"Si 3p": 26, "Ba 5d": 16, "Y 4d": 10, "N 2p": 6, "the rest": 42}, "shares_of_the_highest_filled_state_percent": {"N 2p": 93, "Si 3p": 1, "Ba 5d": 1, "Y 4d": 1, "the rest": 3}, "shares_of_the_lowest_empty_state_percent": {"Si 3p": 22, "Y 4d": 11, "N 2p": 5, "Ba 5d": 1, "the rest": 61}}, "ground_state": {"method": "r²SCAN", "program": "our DFT code", "energy_above_hull_meV_per_atom": 0, "magnetic_order": "none"}, "notes_on_the_results": {"notes": ["The highest energy at which Ba 5p holds most of the states is −11.15 eV, and the next band begins 2.60 eV above that.", "The rest of the states lies in shells that aren't named, such as most elements' outer s, or in no orbital, as between the atoms. At the conduction-band bottom it is so large that the named shells are a poor description. Most metals' empty p shells aren't projected on, so their neighbours' counts and shares take in part of that weight."]}, "run_times": {"this_property": ["Our DFT code, r²SCAN single point with density of states, 2 runs (26 atoms, 75 k-points, 726-point k-mesh for the density of states): 28 to 38 s each on 16 vCPUs (AMD EPYC).", "Of these, the runs added for the analysis of the shells (methods run: r²SCAN) used 7.5 vCPU-minutes.", "Of these, the runs added for the analysis of the band edges (methods run: r²SCAN) used 10 vCPU-minutes.", "A calculation may also rest on runs that weren't added for it."]}}